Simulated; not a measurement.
{"formula": "C10H14ClMnN5O5", "space_group": "P-1", "property": "magnetocrystalline anisotropy and orbital moments", "method": {"name": "r²SCAN with spin–orbit coupling, in the projected form, by second variation", "program": "dft", "known_error": "On insulators with first-row d³ or high-spin d⁵ ions in our tests, it missed the measured anisotropy by up to 0.35 meV per magnetic atom. On eight of those in the DFT code, second variation missed by up to 0.13 meV, which was half of that crystal's measured value, and gave the wrong sign for one with a tiny anisotropy. r²SCAN has no unique form for spins that can tilt. On 60 random magnets with small cells, in the DFT code but with older PAW data and coarser k-meshes, the spin–orbit part in its multicollinear form, which we trust less, differed from the projected form's by a median of 21%, and had the other sign for 6. In the projected form, second variation came within 10% of self-consistent runs for 56 of the 58 of those that had both."}, "notes": ["The anisotropy is for 0 K, and includes the dipolar energy.", "The remaining notes are on the crystal's structure and ground state.", "r²SCAN makes azides too stable beside N₂. So an azide can seem stable though the real one would release energy by giving off N₂.", "Without a U, the gap in r²SCAN+rVV10 of a compound with moments on an open d shell can be several times too narrow.", "r²SCAN+rVV10 can choose the wrong magnetic order, or give one to a crystal that really has none."], "values": {"anisotropy_constant_MJ_per_m3": 0.01, "anisotropy_energy_meV_per_magnetic_atom": 0.022, "easy_axis": "[1 −0.42 0.11]", "hard_axis": "[−0.23 0.06 1]", "direction_is_clear_of_the_known_error": false}, "structure": {"cell": {"a": 6.757, "b": 10.376, "c": 10.858, "alpha": 67.37, "beta": 76.31, "gamma": 83.92}, "sites": [["Mn", "2i", 0.1996, 0.2726, 0.9079], ["C", "2i", 0.2301, 0.7974, 0.3093], ["C", "2i", 0.2348, 0.9027, 0.356], ["C", "2i", 0.2413, 0.1237, 0.4656], ["C", "2i", 0.2461, 0.8718, 0.4918], ["C", "2i", 0.2499, 0.2239, 0.5181], ["C", "2i", 0.2477, 0.6272, 0.5252], ["C", "2i", 0.2522, 0.981, 0.5453], ["C", "2i", 0.2527, 0.7299, 0.5751], ["C", "2i", 0.2744, 0.9471, 0.6792], ["C", "2i", 0.2866, 0.0498, 0.7273], ["O", "2i", 0.0635, 0.587, 0.1411], ["O", "2i", 0.2351, 0.5619, 0.3473], ["O", "2i", 0.2854, 0.284, 0.6949], ["O", "2i", 0.3887, 0.6557, 0.9041], ["O", "2i", 0.3996, 0.4452, 0.8207], ["N", "1a", 0, 0, 0], ["N", "1d", 0.5, 0, 0], ["N", "2i", 0.0286, 0.8789, 0.0456], ["N", "2i", 0.2359, 0.6618, 0.3936], ["N", "2i", 0.2724, 0.1867, 0.6484], ["N", "2i", 0.4255, 0.1115, 0.9805], ["H", "2i", 0.0663, 0.4905, 0.1451], ["H", "2i", 0.1153, 0.5832, 0.2204], ["H", "2i", 0.2194, 0.8147, 0.2063], ["H", "2i", 0.2281, 1.0091, 0.2837], ["H", "2i", 0.2237, 0.161, 0.3608], ["H", "2i", 0.241, 0.3355, 0.4621], ["H", "2i", 0.2537, 0.5163, 0.5845], ["H", "2i", 0.2608, 0.6959, 0.6812], ["H", "2i", 0.2876, 0.8407, 0.7495], ["H", "2i", 0.2853, 0.6467, 0.9867], ["H", "2i", 0.3114, 0.0286, 0.8276], ["H", "2i", 0.401, 0.5185, 0.8581], ["H", "2i", 0.4681, 0.5555, 0.241], ["H", "2i", 0.5174, 0.6741, 0.9191], ["Cl", "2i", 0.1281, 0.2937, 0.1357]], "relaxed_in": "r²SCAN+rVV10", "starting_structure": "a measured one from the Crystallography Open Database"}, "ground_state": {"method": "r²SCAN+rVV10", "program": "dft", "energy_above_hull_meV_per_atom": 310, "magnetic_order": "antiferromagnetic"}, "notes_on_the_results": {"notes": ["In the calculated order, spins are opposed in all of the Mn–Mn pairs at 5.94 Å and in all at 5.96 Å. The real crystal's pattern can be another.", "Spin–orbit coupling is added to the collinear state by second variation. In r²SCAN the spin moments within atomic spheres are Mn ±4.15 μB. Without spin–orbit coupling, and on a rough k-mesh, the gap is about 1.3 eV.", "The easiest direction comes out as [1 −0.42 0.11]. Spins along [0.87 1 −0.47] cost 0.0215 meV per magnetic atom more, and along [−0.23 0.06 1], the hardest, 0.0590. The barrier between the first two is K = 0.0101 MJ/m³. K is less than semilocal functionals usually miss by in an insulator, so which direction is easier isn't settled.", "In meV per magnetic atom, the energy along [0.87 1 −0.47] less that along [1 −0.42 0.11] is made of +0.0141 from spin–orbit coupling in second variation and +0.0075 from the dipolar fields between the atoms (without a sample's shape). Half the change in each element's spin–orbit energy is Mn +0.0141, C +0.0002, O −0.0010, N +0.0007, H +0.0000, Cl +0.0001. That splits what two elements cause together equally between them, and would add up to the first part if second order were exact.", "Orbital moments projected on orthogonalised (Löwdin) atomic orbitals are all under 0.002 μB.", "The dipolar part is summed over the spin density of the run without spin–orbit coupling. It leaves out each atom's field on itself, taking an atom to be all the points that lie nearest to it. With touching spheres as the atoms, it would be +0.0101 meV per magnetic atom, in place of +0.0075.", "In its projected form, r²SCAN sees the spin density only along the direction that is being tested, so a tilt of the spins away from that direction has no exchange field.", "The finest k-mesh has 144 points, with a smearing of 0.05 eV. The directions are compared by their free energies at that smearing. The PAW data and the cutoff, of 594 eV, are the defaults of the DFT code.", "The remaining notes are on the crystal's structure and ground state.", "Its volume ends 6% smaller than in the measured structure from which it began. The calculation leaves out thermal and zero-point expansion."]}, "run_times": {"this_property": ["r²SCAN single point (72 atoms, 18 k-points, spin-polarised): 55 s on 8 vCPUs (Intel Xeon).", "NumPy and SciPy, dipolar sum over the spin density: 95 s on 8 vCPUs (Intel Xeon).", "r²SCAN single point with force-theorem magnetic anisotropy, continued from the converged state, 2 runs (72 atoms, 18 k-points, spin-polarised): 2.1 min and 10 min (144-point k-mesh for the non-self-consistent bands) on 8 vCPUs (Intel Xeon).", "Together these used 2.0 vCPU-hours."]}}